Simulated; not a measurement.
{"material": "Pd(001) on SrO(001) (rock salt structure)", "family": "metal films on oxides and halides", "design": {"metal": "Pd(001)", "substrate": "SrO(001)"}, "interface": "Pd(001) on SrO(001) (rock salt structure)", "metal_structure": "fcc", "model": "A clean film on a clean face, at 0 K. It is strained to a common cell with at least six of its atoms to a layer, and never to a smaller one or a multiple of that, even where the two lattices match, so it usually meets the face at many different sites. The work of adhesion is the work to part them, or twice the metal's surface energy if that is less. The contact angle follows from it by the Young–Dupré equation.", "method": "r²SCAN+rVV10 with PAW at 450 eV, in the DFT code. The learned potential PET-MAD searched for the face's reconstruction and the film's placing, and DFT relaxed the lowest that it found, with the ceramic's lower half held and the film's outer layers rigid. There is no dipole correction. Each material's crystal and surface energy, and an insulator's band edges, were calculated once beforehand, and aren't among this design's timed runs.", "check_against_measurements": {"summary": "The work of adhesion was compared with published wetting, mostly read at second hand (Harding 1970, Ogino 1973, Li 1992, Gladkikh 2015, and others). Nearly all is of liquid drops, whose works were divided by 0.78, the median ratio of the liquids' measured tensions to the calculated surface energies. On 46 pairs, changes were 0.73 J/m² off, against 0.84 for predicting none, but changes of substrate alone were no better than predicting none, and Fe, Co and Ni on silica came out about 1 J/m² too low. So the least change is supported only for a change of metal. A single contact angle, fitted to all pairs, does better, at 0.60. Pairs that reacted in the laboratory were left out, though some are allowed here, such as Ti on MgO. The angle was not scored, and the height and the barrier are unchecked. Three pairs that were found later, on Y₂O₃ and BaTiO₃, were missed by 0.4 to 0.6 J/m², and leave those figures nearly as they are. Only 16 of the listed crystals were compared, so the rest are unchecked, as are films of Sb, Bi and compounds.", "properties": {"work of adhesion": {"bar": "missed, with an error in a change of 0.73 J/m² where at most 0.45 was allowed, and 73% of signs right where 80% were needed", "least_change_taken_as_resolved": "0.8 J/m²"}}, "failed": {"a work of adhesion's change between two substrates": "an error in a change of 0.68 J/m², against a bar of 0.45 and 0.60 for predicting no change"}}, "work_of_adhesion_J_per_m2": 1.16, "work_to_part_J_per_m2": 1.16, "work_to_part_before_sides_relax_J_per_m2": 1.49, "work_to_part_by_PET_MAD_J_per_m2": 0.71, "given_back_as_sides_relax_J_per_m2": {"film": 0.23, "ceramic": 0.1}, "contact_angle_degrees": 117, "metal_surface_energy_J_per_m2": 2.1, "ceramic_surface_energy_mean_of_both_faces_J_per_m2": 0.76, "first_layer_above_highest_ceramic_atom_angstrom": 2.51, "first_layer_to_nearest_ceramic_atom": {"Pd–O": {"least_angstrom": 2.23, "mean_angstrom": 3.0, "film_atoms": 9, "film_atoms_near_the_least": 3, "near_means_within_angstrom": 0.35}, "Pd–Sr": {"least_angstrom": 2.83, "mean_angstrom": 3.01, "film_atoms": 9, "film_atoms_near_the_least": 8, "near_means_within_angstrom": 0.35}}, "in_the_top_angstrom_of_a_cell_of_the_bare_face": "1 Sr and 1 O", "area_angstrom2": 66.1, "film_principal_strains": [-0.0155, -0.0155], "angle_as_laid_between_film_shortest_in_plane_bond_and_face_shortest_repeat_degrees": 26.6, "k_mesh": [3, 3, 1], "electron_barrier_with_HSE06_edges_eV": 2.66, "ceramic_HSE06_gap_on_its_mesh_eV": 4.79, "barrier_range_over_the_middle_atoms_eV": 0.49, "barrier_definition": "The bulk's HSE06 conduction edge, lined up on the electrostatic potential at the slab's middle atoms, less the slab's r²SCAN+rVV10 Fermi level. The range is the span of those atoms' line-ups. That span is between single sites of a thin, relaxed slab, and isn't the mean's error. In 173 test designs the innermost atoms alone moved the mean by at most about 0.25 eV.", "bulk_HSE06_and_r2SCAN_edges_seconds_on_16_CPUs": 6, "structure_relaxed_by_PET_MAD": {"cell_angstrom": [[3.635, 7.269, 0.0], [-7.269, 3.635, 0.0], [0.0, 0.0, 27.41]], "elements": ["O", "O", "O", "O", "O", "Sr", "Sr", "Sr", "Sr", "Sr", "O", "O", "O", "O", "O", "Sr", "Sr", "Sr", "Sr", "Sr", "O", "O", "O", "O", "O", "Sr", "Sr", "Sr", "Sr", "Sr", "O", "O", "O", "O", "O", "Sr", "Sr", "Sr", "Sr", "Sr", "Pd", "Pd", "Pd", "Pd", "Pd", "Pd", "Pd", "Pd", "Pd", "Pd", "Pd", "Pd", "Pd", "Pd", "Pd", "Pd", "Pd", "Pd", "Pd", "Pd", "Pd", "Pd", "Pd", "Pd", "Pd", "Pd", "Pd", "Pd", "Pd", "Pd", "Pd", "Pd", "Pd", "Pd", "Pd", "Pd"], "positions_angstrom": [[-1.817, 5.451, 5.555], [-1.817, 9.086, 5.555], [-5.452, 5.451, 5.555], [1.817, 5.451, 5.555], [-1.817, 1.817, 5.555], [-3.635, 3.634, 5.5], [-3.635, 7.269, 5.5], [-3.635, 10.904, 5.5], [-0.0, 3.634, 5.5], [-0.0, 7.269, 5.5], [-3.635, 3.635, 8.036], [-3.635, 7.27, 8.036], [0.0, 0.0, 8.036], [-0.0, 3.635, 8.036], [0.0, 7.27, 8.036], [-1.817, 5.452, 8.036], [-1.817, 9.087, 8.036], [-5.452, 5.452, 8.036], [1.817, 5.452, 8.036], [-1.817, 1.817, 8.036], [-1.838, 5.467, 10.662], [-1.802, 9.061, 10.652], [-5.404, 5.44, 10.638], [1.812, 5.447, 10.634], [-1.851, 1.81, 10.622], [-3.628, 3.621, 10.659], [-3.645, 7.26, 10.663], [-0.004, -0.008, 10.59], [0.007, 3.629, 10.611], [-0.003, 7.268, 10.658], [-3.562, 3.566, 13.329], [-3.673, 7.216, 13.334], [-7.275, 3.611, 12.978], [0.03, 3.641, 13.016], [-0.054, 7.326, 13.303], [-1.78, 5.381, 13.243], [-1.865, 9.147, 13.234], [-5.539, 5.454, 13.249], [1.826, 5.458, 13.257], [-1.736, 1.763, 13.234], [-4.19, 13.082, 16.019], [-1.739, 11.926, 16.074], [-6.896, 14.102, 15.514], [-5.102, 10.516, 15.999], [-2.676, 9.388, 16.046], [-7.552, 11.326, 15.465], [-2.78, 15.346, 15.976], [-0.204, 14.317, 15.509], [-5.298, 16.395, 16.093], [-4.725, 14.75, 18.02], [-2.251, 13.635, 17.995], [0.144, 12.429, 17.94], [-5.986, 12.364, 17.841], [-3.483, 11.193, 18.01], [-0.982, 9.993, 17.95], [-7.033, 9.914, 17.928], [-4.579, 8.67, 17.925], [-2.144, 7.518, 17.885], [-4.063, 12.982, 19.964], [-1.64, 11.77, 19.964], [-6.486, 14.193, 19.964], [-5.274, 10.559, 19.964], [-2.851, 9.347, 19.964], [-7.697, 11.77, 19.964], [-2.851, 15.405, 19.964], [-0.428, 14.193, 19.964], [-5.274, 16.616, 19.964], [-4.668, 14.799, 21.91], [-2.245, 13.588, 21.91], [0.178, 12.376, 21.91], [-5.88, 12.376, 21.91], [-3.457, 11.164, 21.91], [-1.034, 9.953, 21.91], [-7.092, 9.953, 21.91], [-4.668, 8.741, 21.91], [-2.245, 7.53, 21.91]]}, "structure_relaxed_by_DFT": {"cell_angstrom": [[3.635, 7.269, 0.0], [-7.269, 3.635, 0.0], [0.0, 0.0, 27.41]], "elements": ["O", "O", "O", "O", "O", "Sr", "Sr", "Sr", "Sr", "Sr", "O", "O", "O", "O", "O", "Sr", "Sr", "Sr", "Sr", "Sr", "O", "O", "O", "O", "O", "Sr", "Sr", "Sr", "Sr", "Sr", "O", "O", "O", "O", "O", "Sr", "Sr", "Sr", "Sr", "Sr", "Pd", "Pd", "Pd", "Pd", "Pd", "Pd", "Pd", "Pd", "Pd", "Pd", "Pd", "Pd", "Pd", "Pd", "Pd", "Pd", "Pd", "Pd", "Pd", "Pd", "Pd", "Pd", "Pd", "Pd", "Pd", "Pd", "Pd", "Pd", "Pd", "Pd", "Pd", "Pd", "Pd", "Pd", "Pd", "Pd"], "positions_angstrom": [[-1.817, 5.451, 5.555], [-1.817, 9.086, 5.555], [-5.452, 5.451, 5.555], [1.817, 5.451, 5.555], [-1.817, 1.817, 5.555], [-3.635, 3.634, 5.5], [-3.635, 7.269, 5.5], [-3.635, 10.904, 5.5], [-0.0, 3.634, 5.5], [-0.0, 7.269, 5.5], [-3.635, 3.635, 8.036], [-3.635, 7.27, 8.036], [0.0, 0.0, 8.036], [0.0, 3.635, 8.036], [0.0, 7.27, 8.036], [-1.817, 5.452, 8.036], [-1.817, 9.087, 8.036], [-5.452, 5.452, 8.036], [1.817, 5.452, 8.036], [-1.817, 1.817, 8.036], [-1.832, 5.475, 10.669], [-1.805, 9.077, 10.658], [-5.416, 5.455, 10.65], [1.808, 5.458, 10.646], [-1.845, 1.822, 10.633], [-3.626, 3.637, 10.631], [-3.644, 7.274, 10.634], [-0.003, 0.005, 10.561], [0.005, 3.64, 10.592], [-0.003, 7.281, 10.627], [-3.554, 3.604, 13.273], [-3.681, 7.238, 13.282], [-7.282, 3.624, 12.954], [0.033, 3.663, 13.022], [-0.055, 7.365, 13.279], [-1.785, 5.426, 13.202], [-1.856, 9.169, 13.189], [-5.531, 5.464, 13.196], [1.824, 5.477, 13.203], [-1.748, 1.781, 13.181], [-4.12, 13.002, 15.918], [-1.695, 11.865, 15.982], [-6.716, 14.212, 15.485], [-5.18, 10.512, 15.912], [-2.77, 9.396, 15.966], [-7.603, 11.511, 15.478], [-2.824, 15.337, 15.86], [-0.27, 14.274, 15.484], [-5.256, 16.513, 16.026], [-4.716, 14.744, 17.865], [-2.229, 13.621, 17.858], [0.169, 12.411, 17.813], [-5.954, 12.369, 17.759], [-3.468, 11.177, 17.891], [-0.967, 9.958, 17.808], [-7.042, 9.927, 17.836], [-4.618, 8.673, 17.819], [-2.172, 7.54, 17.789], [-4.052, 12.977, 19.819], [-1.628, 11.765, 19.819], [-6.475, 14.188, 19.819], [-5.263, 10.554, 19.819], [-2.84, 9.342, 19.819], [-7.686, 11.765, 19.819], [-2.84, 15.4, 19.819], [-0.417, 14.188, 19.819], [-5.263, 16.612, 19.819], [-4.657, 14.794, 21.765], [-2.234, 13.583, 21.765], [0.189, 12.371, 21.765], [-5.869, 12.371, 21.765], [-3.446, 11.16, 21.765], [-1.023, 9.948, 21.765], [-7.08, 9.948, 21.765], [-4.657, 8.736, 21.765], [-2.234, 7.525, 21.765]]}, "run_times": ["search of a film's placings with PET-MAD (76 atoms): 51 s on 16 vCPUs (AMD EPYC).", "r²SCAN+rVV10 relaxation of a slab, 5 runs (36 to 76 atoms): 35 to 448 s each on 16 vCPUs (AMD EPYC, Intel Xeon).", "r²SCAN+rVV10 levels of a slab (76 atoms): 141 s on 16 vCPUs (AMD EPYC)."]}